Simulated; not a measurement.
{"formula": "La6ZnSn2", "space_group": "P-62m", "property": "Mössbauer parameters", "of": {"nucleus": "119Sn"}, "method": {"name": "r²SCAN", "program": "dft", "known_error": "In our tests its isomer shifts missed 27 measured ones by 0.12 mm/s on average, and its splittings were typically a quarter off, and too large for tin(II)."}, "notes": ["The parameters are for atoms at rest. Velocities are for the γ ray of 23.87 keV. The splitting has the sign of eQVzz, for the excited level's tabulated quadrupole moment Q of −132 mb (Stone, IAEA, INDC(NDS)-0833, 2021).", "The hyperfine field rests on the calculated magnetic order, leaves out its orbital and dipolar parts, and isn't given as a value. At Sb in Pd₂MnSb it was 15% too large (Phys. Rev. C 13, OSTI 7362589).", "The isomer shift is against CaSnO₃ or SnO₂, from the density at the nucleus by a straight line that is fitted to the measured shifts of 27 sites. How well it ranks similar crystals hasn't been tested.", "Spin–orbit coupling is left out, which can move the gradients at and beside Sn. In our tests it moved some heavy elements' by next to nothing, and Bi's in Bi₂Se₃ by over half.", "The gradients are those of the magnetic state, whose order, uneven filling of the orbitals or slight distortion can give a site a gradient or an asymmetry that the structure's symmetry forbids.", "The remaining notes are on the crystal's structure and ground state.", "r²SCAN can give a metal moments that are too large, or that the real one lacks, and can choose the wrong order."], "caution": "The crystal's structure or ground state is in some doubt; see the notes after the results.", "values": {"sites": {"Sn": {"isomer_shift_mm_per_s": 1.84, "quadrupole_splitting_mm_per_s": 0.11, "Vzz_1e21_V_per_m2": -1.33, "asymmetry": 0, "Vzz_axis": "along c", "contact_hyperfine_field_T": null}}}, "structure": {"cell": {"a": 8.377, "c": 4.795}, "sites": [["La", "3f", 0.4378, 0, 0], ["La", "3g", 0.7802, 0, 0.5], ["Zn", "1a", 0, 0, 0], ["Sn", "2d", "1/3", "2/3", 0.5]], "relaxed_in": "r²SCAN", "starting_structure": "a calculated one from the Alexandria database"}, "ground_state": {"method": "r²SCAN", "program": "dft", "energy_above_hull_meV_per_atom": 6, "magnetic_order": "ferromagnetic"}, "notes_on_the_results": {"notes": ["At Sn the calculation gives a contact hyperfine field of −4.7 T, counted as positive along the crystal's net spin moment.", "By Löwdin's projections, Sn's valence shell holds 1.37 s and 3.16 p electrons, of which the p orbital along the axis of Vzz holds 1.08 electrons, and the two across it 1.04 each on average. These counts move charge from anions to cations, so they compare only between sites with like neighbours, and to about 0.03 electron. In our tests an imbalance of under 0.2 electron followed the gradient poorly. In a few test crystals an s electron was worth about +3.6 mm/s of shift, and a p electron −0.4.", "The remaining notes are on the crystal's structure and ground state.", "Started from a learned potential's guess instead, DFT relaxes the crystal into another form, with space group P-62m and 33.15 Å³ per atom, which is 4 meV per atom lower."]}, "run_times": {"this_property": ["r²SCAN single point with electric field gradients, 2 runs (9 atoms, spin-polarised): 57 s (832 k-points) and 2.4 min (1,700 k-points) on 16 vCPUs (AMD EPYC).", "r²SCAN single point (9 atoms, 432 k-points, spin-polarised): 72 s on 16 vCPUs (AMD EPYC).", "Together these used 73 vCPU-minutes."]}}